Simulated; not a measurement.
{"formula": "Na14Mg2Te9", "space_group": "P-3", "property": "point defect", "of": {"defect": "Te vacancy", "site": ["Te", "1a", 0, 0, 0]}, "method": {"name": "HSE06 supercell at one k-point, with the atoms held where r²SCAN+rVV10 left them after a search in PBEsol, and corrected for its size", "program": "VASP 6.6.1, with our DFT code for the band gap and the permittivities, and pydefect 0.10.1 for the correction", "known_error": "Seven anion vacancies' levels were 0.5 eV from measured ones on average."}, "notes": ["The remaining notes are on the crystal's structure and ground state.", "The gap in r²SCAN+rVV10 is typically 20 to 30% too narrow, by our tests.", "With spin–orbit coupling a gap in r²SCAN+rVV10 is usually too narrow, so it needn't be nearer the real one than the gap without."], "caution": "Some of these results are doubtful; see the notes after them.", "structure": {"cell": {"a": 8.786, "c": 12.303}, "sites": [["Na", "2c", 0, 0, 0.251], ["Na", "6g", 0.0241, 0.3498, 0.0891], ["Na", "6g", 0.0538, 0.682, 0.4078], ["Mg", "2d", "1/3", "2/3", 0.7422], ["Te", "1a", 0, 0, 0], ["Te", "2d", "1/3", "2/3", 0.9715], ["Te", "6g", 0.0465, 0.6938, 0.6629]], "relaxed_in": "r²SCAN+rVV10", "starting_structure": "a calculated one from the Alexandria database"}, "values": {"host_band_gap_eV": 3.03, "stable_charges": [2, 1, 0], "further_charges_may_be_stable": true, "transition_levels": [{"charges": "+2/+1", "above_valence_band_eV": 1.7, "below_conduction_band_eV": 1.33}, {"charges": "+1/0", "above_valence_band_eV": 2.24, "below_conduction_band_eV": 0.79}]}, "ground_state": {"method": "r²SCAN+rVV10", "program": "our DFT code", "energy_above_hull_meV_per_atom": 7, "magnetic_order": "none"}, "notes_on_the_results": {"notes": ["Charges from +2 to 0 were calculated, in a supercell of 75 atoms whose images lie 15.1 Å apart. There, at one mean-value k-point, away from Γ, VASP relaxed eight defect structures with PBEsol, and then, with r²SCAN+rVV10, the best at each charge that the defect held. A relaxation stops, often at its first step in the second functional, once it is predicted to gain under 4 meV more in the first or 8 meV in the second, and that gain is counted. One that runs out of steps may have up to 50 meV left. The size correction (after Kumagai and Oba) uses a static permittivity of 6.5 to 6.7 by axis. Of three sites it is on the one that is lowest at a charge of +2, by 0.25 and 0.34 eV in PBEsol. Its other charges were started only there, and on another site its levels may differ.", "VASP then ran HSE06 on three of the defect's structures and on the perfect cell, with the atoms held. Those are the states that were stable in r²SCAN or might become so, and the hybrid hasn't tested any other charge. The valence-band top is the perfect cell's highest level, moved by r²SCAN's step from its k-point to the true top, and the gap of 3.0 eV is HSE06's by our DFT code. These values leave out spin–orbit coupling, which narrows the ground state's gap by 0.23 eV.", "As the Fermi level rises through the gap, the defect's charge goes from +2 to +1, then 0. (+2/+1) lies 1.70 eV above the valence-band top and 1.33 eV below the conduction-band bottom. (+1/0) lies 2.24 eV above the valence-band top and 0.79 eV below the conduction-band bottom. No negative state was found to be stable in the gap.", "Counting from the valence-band top, the study from r²SCAN+rVV10's energies, in the same gap, has (+2/+1) at 1.55 eV; (+1/0) at 2.26 eV.", "At a charge of +2, its 8 nearest Na (at first 3.09 to 3.17 Å away) move by 0.5 to 0.7 Å outwards. At a charge of +1, with one unpaired electron, its 8 nearest Na (at first 3.09 to 3.17 Å away) move by 0.1 to 0.3 Å outwards. At a charge of 0, its 8 nearest Na (at first 3.09 to 3.17 Å away) move by under 0.05 Å on average.", "No run was made at a negative charge, since the search stops where PBEsol shows no level of the defect's own for more electrons, so such a state isn't ruled out.", "HSE06 often makes so wide a gap too narrow, by a few tenths of an eV or, in the widest, by over 2 eV, so levels may lie further from one edge or both than is given, and one just inside the true gap may be missed.", "The remaining notes are on the crystal's structure and ground state.", "The ground state's band edges weren't searched for again with spin–orbit coupling, so its gap with that may be too wide."]}, "run_times": {"this_property": ["Our DFT code, r²SCAN single point (25 atoms, 18 k-points): 22 s on 4 vCPUs (Intel Xeon).", "Our DFT code, r²SCAN single point (25 atoms, 48 k-points): 14 s on 16 vCPUs (Intel Xeon).", "Our DFT code, r²SCAN single point with band energies, 3 runs (25 atoms): from 15 s (24 k-points, bands at 4 k-points) to 28 s (18 k-points, bands at 37 k-points) on 16 vCPUs (Intel Xeon), summing to 67 s.", "Our DFT code, HSE06 single point with band energies (25 atoms, 18 k-points, bands at 2 k-points): 3.5 min on 32 vCPUs (Intel Xeon).", "Our DFT code, r²SCAN DFPT Γ-point phonons, permittivity and Born charges with their ground state (25 atoms, 18 k-points, further k-points of its own for the field's response): 3.1 min on 16 vCPUs (Intel Xeon).", "pydefect, finite-size charge corrections, 10 runs: 2 to 3 s each on 4 vCPUs, summing to 21 s.", "Its runs, timed or not, include those on the perfect crystal, and the semilocal search for the defect's structures."]}}